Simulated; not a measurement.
{"property": "hyperfine couplings of a paramagnetic defect, as ESR and ENDOR would see them", "host": "tetragonal SrTiO₃", "formula": "SrTiO3", "defect": "Re on a site of Ti", "symbol": "Re_Ti", "charge": 1, "spin_S": "1", "method": "Every coupling is calculated by DFT, and not measured, in the plane-wave PAW program VASP 6.6.1 (a patched build), with the tensors as in Szász, Hornos, Marsman and Gali (Phys. Rev. B 88, 075202). Each is under its method's name: the screened hybrid HSE06; DD-PBE0, an unscreened hybrid with a share of 1/ε∞ = 0.177 of exact exchange (with ε∞ from r²SCAN in our DFT code); the meta-GGA r²SCAN; or the GGA PBEsol. With less exact exchange a trapped carrier tends to spread further. The cell has 130 sites, on r²SCAN's lattice from our DFT code, with the Γ point alone, a cutoff of 400 eV and the PAW files O, Re_pv, Sr_sv_GW and Ti_sv. The starting structure and the spin came from an earlier search over sites, shapes and spins, in r²SCAN and HSE06 in our DFT code. HSE06 relaxed it at that spin, aiming at forces under 0.05 eV/Å. Each method was then made self-consistent at that one structure and spin, from HSE06's orbitals. The contact term includes VASP's perturbative term for the core's polarisation at O, Re and Ti, which VASP finds with a GGA's potential in every method. No quadrupole coupling is given for Re, as the field gradient there depends too much on the PAW file or on spin–orbit coupling. No zero-field splitting is given, since this method can't give one for spins on heavier atoms or on separate anions. The calculation is scalar-relativistic, with no spin–orbit coupling, and so has no g shift and no orbital term. It has no vibrations either. Nuclear spins, moments and abundances are from EasySpin's table, after Stone (IAEA INDC(NDS)-0658 and 0650).", "lab_check": "For transition-metal guests' own nuclei, the method missed its check against 28 measured couplings: HSE06's median error in a coupling's size was 39%, with 8 within 30%. DD-PBE0's was 39%, r²SCAN's 51% and PBEsol's 48%. Even the 16 d³ and d⁵ ions of V to Fe, which have little orbital moment, were all too small in size in HSE06, by 30 to 57%. The 5 d⁷ and d⁸ ions of Co, Ni and Cu, whose orbital term is left out, were all too large, by 15 to 216%. For nuclei other than transition-metal guests' own, the method passed its check against 73 measured couplings of 45 centres: HSE06's median error in a coupling's size was 7%, with 65 within 30%. DD-PBE0's was 7%, r²SCAN's 10% and PBEsol's 19%. HSE06's median error in 16 measured quadrupole couplings' sizes was 8%, and 58 of 71 centres had the point group of their source's model. Signs weren't checked, and many of the measured values were read from abstracts or from others' tables. Another 8 measured centres have no finished calculation.", "known_error": "In tests in HSE06 on a few centres, the largest coupling of the atom with the most spin changed by up to 7% in a cell twice as large (5 centres, in SiC, AlN, Si₃N₄ and HfO₂), by up to 3% with a higher cutoff and finer grids (9 centres), and by under 1% when relaxed further (10). In the first two of those tests, weaker couplings changed by up to 11% and 6%. All of those were at the Γ point. For five more centres in smaller cells of InGaZnO₄, In₂O₃ and ZnO, three of them at a mean-value point, the higher cutoff and finer grids changed none by over 4%. In narrower gaps the spin reaches further, and the errors are larger: for Se⁺ in Si, in PBEsol, 512 sites on a mesh changed the nearest Si's coupling by about 20%, and a weaker one by over a factor of two. Each PAW file was tested on a few small radicals or free ions, against all-electron X2C in PySCF in the same functional, with the coupling's operator by our own code. Each isotope below has VASP's error in a for the worst test with s-like spin, and for the worst with pure p or d spin, whose a comes from polarisation alone, where there was such a test. Those errors are percentages of the all-electron HSE06 value, and a positive one lies on the side away from zero. With p or d spin, much of r²SCAN's and PBEsol's difference from HSE06 in a is this error in the core's treatment, so b and the atoms' spins compare the functionals more fairly. The field gradients weren't tested in that way. Quadrupole couplings of B, Zn, Ga, Ge and In may be somewhat off. Searching 47 defects again, with three times the random moves, found a state that was over 0.1 eV lower at 5 of their 154 stable charges (3%), all in oxides.", "definitions": "Couplings are for H = S·A·I, with the state's whole spin S, and include the sign of the isotope's magnetic moment. The isotropic part a is the contact term. The axial part b is half of the dipolar principal value of largest size, so an axial tensor has a + 2b along its axis and a − b across it. At g = 2, 28.0 MHz splits a line by 1 mT. Vzz is the electric field gradient's principal value of largest size, and η is |Vxx − Vyy|/|Vzz|. In the methods other than HSE06, b and Vzz are from the principal values whose axes lie nearest to HSE06's. An atom's spin is the net spin, in electrons, of all the space that is nearer to it than to any other atom, so a vacancy's is shared among its neighbours. The parts by angular momentum are those within its PAW sphere, which misses much of a diffuse orbital and can take in some of a neighbour's. Places are in Å from the defect's middle. They and the axes are in the Cartesian frame of the primitive cell below. A small v is a vacancy.", "notes": ["Spin lies in the d shell of Re. Except in high-spin d⁵ and octahedral d³, the missing orbital term can change its couplings by up to a factor of three, or even their sign.", "No a is given for Re. ", "Re's b may be too large, through its PAW file.", "In the search for starts, HSE06's perfect cell of this host gained energy by distorting, so some of the distortion here may be the host's own."], "structure_in_HSE06": {"in_words": "One Re lies on a 6-fold site of Ti, with 6 O at 1.91 to 2.00 Å.", "atoms_as_element_x_y_z_spin": ["Re 0.00 0.00 0.00 1.32", "O -1.28 -1.42 0.03 0.07", "O -1.41 1.30 -0.04 0.07", "O 1.45 -1.28 0.01 0.07", "O 1.31 1.43 -0.06 0.06", "O 0.02 0.06 1.98 0.11", "O 0.00 -0.05 -2.00 0.08", "Sr 2.77 -0.01 -1.96 0.00", "Sr 2.75 -0.01 2.01 0.00", "Sr -0.03 2.80 -1.95 0.00", "Sr -0.02 -2.80 -1.95 0.00", "Sr -0.03 2.77 2.00 0.00", "Sr -2.81 0.01 -1.95 0.00", "Sr -0.02 -2.79 2.00 0.00", "Sr -2.80 -0.01 2.00 0.00"]}, "spin_on_all_atoms_by_element": {"HSE06": {"O": 0.52, "Re": 1.32, "Sr": 0.01, "Ti": 0.14}, "DD-PBE0": {"O": 0.53, "Re": 1.26, "Sr": 0.02, "Ti": 0.19}, "r²SCAN": {"O": 0.51, "Re": 1.19, "Sr": 0.02, "Ti": 0.27}, "PBEsol": {"O": 0.55, "Re": 0.99, "Sr": 0.03, "Ti": 0.43}}, "isotopes": {"¹⁸⁷Re": {"I": "5/2", "γ/2π_MHz/T": 9.817, "Q_barn": 2.07, "natural_abundance_percent": 62.6, "tests_on_radicals": {"with pure d spin": {"all_electron_a_in_HSE06_MHz": -1908, "VASP's_error_percent": {"HSE06": -3, "r²SCAN": 2, "PBEsol": 18}}}}, "¹⁷O": {"I": "5/2", "γ/2π_MHz/T": -5.774, "Q_barn": -0.0256, "natural_abundance_percent": 0.038, "tests_on_radicals": {"with s-like spin": {"all_electron_a_in_HSE06_MHz": -275, "VASP's_error_percent": {"HSE06": 3, "r²SCAN": 15, "PBEsol": 6}}, "with pure p spin": {"all_electron_a_in_HSE06_MHz": -58.8, "VASP's_error_percent": {"HSE06": 5, "r²SCAN": 69, "PBEsol": 19}}, "VASP's_error_in_b_in_HSE06_percent": 2}}, "⁴⁷Ti": {"I": "5/2", "γ/2π_MHz/T": -2.404, "Q_barn": 0.302, "natural_abundance_percent": 7.44, "tests_on_radicals": {"with pure d spin": {"all_electron_a_in_HSE06_MHz": 54.8, "VASP's_error_percent": {"HSE06": 21, "r²SCAN": -7}}, "with s-like spin": {"all_electron_a_in_HSE06_MHz": -40.1, "VASP's_error_percent": {"HSE06": -18, "r²SCAN": 28, "PBEsol": -20}}, "VASP's_error_in_b_in_HSE06_percent": 6}}}, "about_the_shells": "No symmetry was imposed on the runs. The approximate point group has those of the crystal's operations that keep the nearby atoms within 0.07 Å (0.2 Å in a flexible network, if its bonds match), and the main spins and their couplings within 15%, in HSE06 or on a mesh if one was run. Spins and tensors are averaged over it, since the supercell and its k-point often have less symmetry than the defect. Where they split like nuclei by more than that, the group found is too low. A shell is the nuclei of one element that lie about as far from the defect's middle and whose principal values match within about 5% of the largest, by symmetry or by chance. Its values are their mean, and its place, neighbours and axis are those of one of them. Only the defect's own atoms, those with the most spin and the most strongly coupled are given, and none that lies nearly as close to the defect's image in the next cell. The values are for one frozen structure, whose spin can be gathered on fewer atoms than ESR finds. A real centre that hops or tunnels between like distortions shows their average, and one on another of the host's sites may differ.", "approximate_point_group": "C1", "shells": [{"nucleus": "¹⁸⁷Re", "count": 1, "role": "the defect's own and the one with the most spin in HSE06", "place_Å": "0.00 0.00 0.00", "neighbours": "6 O at 1.91 to 2.00 Å", "spin_on_each_atom": {"HSE06": 1.32, "DD-PBE0": 1.26, "r²SCAN": 1.194, "PBEsol": 0.987}, "spin_in_its_sphere_in_HSE06": {"s": 0.012, "p": 0.011, "d": 1.38}, "axial_b_MHz": {"HSE06": 111, "DD-PBE0": 107, "r²SCAN": 94.0, "PBEsol": 85.5}, "axis_of_b_in_HSE06": "0.01 0.02 1.00"}, {"nucleus": "¹⁷O", "count": 2, "place_Å": "-1.28 -1.42 0.03", "from_the_nearest_atom_with_the_most_spin_Å": 1.91, "neighbours": "1 Re at 1.91 Å, 1 Ti at 2.07 Å and 2 Sr at 2.71 to 2.72 Å", "spin_on_each_atom": {"HSE06": 0.075, "DD-PBE0": 0.075, "r²SCAN": 0.072, "PBEsol": 0.075}, "spin_in_its_sphere_in_HSE06": {"p": 0.038}, "isotropic_a_MHz": {"HSE06": -1.11, "DD-PBE0": -0.79, "r²SCAN": -4.05, "PBEsol": 0.23}, "core's_part_of_a_in_HSE06_MHz": 3.61, "axial_b_MHz": {"HSE06": -6.75, "DD-PBE0": -6.56, "r²SCAN": -6.16, "PBEsol": -5.67}, "principal_values_in_HSE06_MHz": [-14.6, 7.17, 4.12], "axis_of_b_in_HSE06": "-0.04 -0.03 1.00", "quadrupole_coupling_eQVzz/h_MHz": {"HSE06": 2.37, "DD-PBE0": 2.23, "r²SCAN": 2.11, "PBEsol": 1.7}, "η_in_HSE06": 0.92}, {"nucleus": "¹⁷O", "count": 1, "place_Å": "1.45 -1.28 0.01", "from_the_nearest_atom_with_the_most_spin_Å": 1.93, "neighbours": "1 Re at 1.93 Å, 1 Ti at 2.04 Å and 2 Sr at 2.69 to 2.70 Å", "spin_on_each_atom": {"HSE06": 0.069, "DD-PBE0": 0.069, "r²SCAN": 0.066, "PBEsol": 0.067}, "spin_in_its_sphere_in_HSE06": {"p": 0.034}, "isotropic_a_MHz": {"HSE06": -0.81, "DD-PBE0": -0.53, "r²SCAN": -3.57, "PBEsol": 0.46}, "core's_part_of_a_in_HSE06_MHz": 3.19, "axial_b_MHz": {"HSE06": -5.99, "DD-PBE0": -5.78, "r²SCAN": -5.39, "PBEsol": -4.9}, "principal_values_in_HSE06_MHz": [-12.8, 6.48, 3.87], "axis_of_b_in_HSE06": "0.04 0.00 1.00", "quadrupole_coupling_eQVzz/h_MHz": {"HSE06": -2.44, "DD-PBE0": -2.29, "r²SCAN": -2.19, "PBEsol": -1.82}, "η_in_HSE06": 0.81}, {"nucleus": "¹⁷O", "count": 1, "place_Å": "1.31 1.43 -0.06", "from_the_nearest_atom_with_the_most_spin_Å": 1.94, "neighbours": "1 Re at 1.94 Å, 1 Ti at 2.02 Å and 2 Sr at 2.69 to 2.79 Å", "spin_on_each_atom": {"HSE06": 0.064, "DD-PBE0": 0.065, "r²SCAN": 0.061, "PBEsol": 0.062}, "spin_in_its_sphere_in_HSE06": {"p": 0.03}, "isotropic_a_MHz": {"HSE06": -0.47, "DD-PBE0": -0.2, "r²SCAN": -3.09, "PBEsol": 0.7}, "core's_part_of_a_in_HSE06_MHz": 2.82, "axial_b_MHz": {"HSE06": -5.49, "DD-PBE0": -5.26, "r²SCAN": -4.88, "PBEsol": -4.42}, "principal_values_in_HSE06_MHz": [-11.4, 6.29, 3.75], "axis_of_b_in_HSE06": "0.05 0.07 1.00", "quadrupole_coupling_eQVzz/h_MHz": {"HSE06": -2.41, "DD-PBE0": -2.26, "r²SCAN": -2.15, "PBEsol": -1.77}, "η_in_HSE06": 0.77}, {"nucleus": "¹⁷O", "count": 1, "place_Å": "0.02 0.06 1.98", "from_the_nearest_atom_with_the_most_spin_Å": 1.98, "neighbours": "1 Ti at 1.97 Å, 1 Re at 1.98 Å and 2 Sr at 2.72 to 2.73 Å", "spin_on_each_atom": {"HSE06": 0.108, "DD-PBE0": 0.107, "r²SCAN": 0.105, "PBEsol": 0.102}, "spin_in_its_sphere_in_HSE06": {"p": 0.057}, "isotropic_a_MHz": {"HSE06": -0.65, "DD-PBE0": -0.2, "r²SCAN": -5.01, "PBEsol": 0.99}, "core's_part_of_a_in_HSE06_MHz": 5.16, "axial_b_MHz": {"HSE06": 4.05, "DD-PBE0": 3.86, "r²SCAN": 3.36, "PBEsol": 3.26}, "principal_values_in_HSE06_MHz": [7.46, -5.28, -4.11], "axis_of_b_in_HSE06": "0.05 0.04 1.00", "quadrupole_coupling_eQVzz/h_MHz": {"HSE06": -3.43, "DD-PBE0": -3.26, "r²SCAN": -3.17, "PBEsol": -2.76}, "η_in_HSE06": 0.03}, {"nucleus": "¹⁷O", "count": 1, "place_Å": "0.00 -0.05 -2.00", "from_the_nearest_atom_with_the_most_spin_Å": 2.0, "neighbours": "1 Ti at 1.91 Å, 1 Re at 2.00 Å and 2 Sr at 2.75 to 2.77 Å", "spin_on_each_atom": {"HSE06": 0.081, "DD-PBE0": 0.079, "r²SCAN": 0.077, "PBEsol": 0.072}, "spin_in_its_sphere_in_HSE06": {"p": 0.032}, "isotropic_a_MHz": {"HSE06": 1.43, "DD-PBE0": 1.64, "r²SCAN": -2.28, "PBEsol": 2.28}, "core's_part_of_a_in_HSE06_MHz": 3.01, "axial_b_MHz": {"HSE06": 2.7, "DD-PBE0": 2.46, "r²SCAN": 2.0, "PBEsol": 1.84}, "principal_values_in_HSE06_MHz": [6.82, -1.31, -1.23], "axis_of_b_in_HSE06": "-0.05 0.03 1.00", "quadrupole_coupling_eQVzz/h_MHz": {"HSE06": -3.03, "DD-PBE0": -2.87, "r²SCAN": -2.78, "PBEsol": -2.41}, "η_in_HSE06": 0.05}, {"nucleus": "¹⁷O", "count": 2, "place_Å": "-2.75 -2.80 1.93", "from_the_nearest_atom_with_the_most_spin_Å": 4.37, "neighbours": "2 Ti at 1.88 to 2.03 Å and 2 Sr at 2.74 Å", "spin_on_each_atom": {"HSE06": 0.006, "DD-PBE0": 0.007, "r²SCAN": 0.007, "PBEsol": 0.01}, "spin_in_its_sphere_in_HSE06": {"p": 0.004}, "isotropic_a_MHz": {"HSE06": -0.56, "DD-PBE0": -0.54, "r²SCAN": -0.78, "PBEsol": -0.38}, "core's_part_of_a_in_HSE06_MHz": 0.35, "axial_b_MHz": {"HSE06": -0.56, "DD-PBE0": -0.6, "r²SCAN": -0.64, "PBEsol": -0.77}, "principal_values_in_HSE06_MHz": [-1.68, 0.01, -0.01], "axis_of_b_in_HSE06": "0.66 0.61 -0.44", "quadrupole_coupling_eQVzz/h_MHz": {"HSE06": -1.0, "DD-PBE0": -0.87, "r²SCAN": -0.77, "PBEsol": -0.43}, "η_in_HSE06": 0.12}, {"nucleus": "⁴⁷Ti", "count": 1, "place_Å": "-0.04 0.01 -3.91", "from_the_nearest_atom_with_the_most_spin_Å": 3.91, "neighbours": "6 O at 1.90 to 2.00 Å", "spin_on_each_atom": {"HSE06": 0.033, "DD-PBE0": 0.042, "r²SCAN": 0.055, "PBEsol": 0.077}, "spin_in_its_sphere_in_HSE06": {"d": 0.032}, "isotropic_a_MHz": {"HSE06": 1.51, "DD-PBE0": 1.66, "r²SCAN": 1.12, "PBEsol": 2.16}, "core's_part_of_a_in_HSE06_MHz": 0.94, "axial_b_MHz": {"HSE06": -0.12, "DD-PBE0": -0.17, "r²SCAN": -0.24, "PBEsol": -0.32}, "principal_values_in_HSE06_MHz": [1.64, 1.61, 1.27], "axis_of_b_in_HSE06": "-0.02 0.03 1.00", "quadrupole_coupling_eQVzz/h_MHz": {"HSE06": -3.07, "DD-PBE0": -3.15, "r²SCAN": -3.11, "PBEsol": -3.6}, "η_in_HSE06": 0.85}], "agreement_between_methods": {"about": "Each is against HSE06. The overlap is 1 − Σ|s − s′|/Σ(|s| + |s′|) over all atoms, and is 1 where their spins are the same. The counts and the mean are over the shells above that have a principal value of 5 MHz or more in HSE06, and the mean is of the changes' sizes, in the principal value whose axis lies nearest to that of HSE06's largest.", "DD-PBE0": {"overlap_of_the_atoms'_spins": 0.97, "shells_with_the_same_sign_of_a": "5 of 5", "same_strongest_shell": true, "mean_change_in_the_largest_principal_value_percent": 4}, "r²SCAN": {"overlap_of_the_atoms'_spins": 0.93, "shells_with_the_same_sign_of_a": "4 of 5", "same_strongest_shell": true, "mean_change_in_the_largest_principal_value_percent": 38}, "PBEsol": {"overlap_of_the_atoms'_spins": 0.82, "shells_with_the_same_sign_of_a": "1 of 5", "same_strongest_shell": true, "mean_change_in_the_largest_principal_value_percent": 19}}, "host_crystal": {"space_group": "I4/mcm", "primitive_cell_Å": ["-5.5178 0.0000 0.0000", "0.0000 -5.5178 0.0000", "2.7589 2.7589 3.9129"], "supercell_matrix": [[-2, 1, 0], [-1, -1, 1], [2, 1, 3]], "nearest_image_Å": 12.3}, "run_times": ["a rough start in PBEsol or PBEsol+U, an HSE06 relaxation, and the couplings in HSE06 and then in the three other methods, in VASP (130 atoms): 11,280 s on 16 vCPUs (Intel Xeon)."]}